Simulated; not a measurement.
{"formula": "AgIrSbO6", "space_group": "P-31c", "property": "magnetic ground state among collinear orders", "method": {"name": "r²SCAN", "program": "dft", "known_error": "On oxides and halides that come out as metals without a U in our tests, it told rightly whether a magnet has a net moment or is an antiferromagnet in 25 of 44, and gave moments to 32 of 38 that have no magnetic order. Its competing phases and elements may have used one too. Put on one zero, their energies agreed within 0.13 meV per atom in nine of ten, but about one magnetic run in fifty ended in another state."}, "notes": ["The moments are spins alone, and a site's is that within a sphere whose radius is about 0.4 of its atom's shortest bond. That holds only a third to three quarters of a 4d or 5d ion's spin.", "The values with spin–orbit coupling rest on a further run, with no atom moved and the spins started along c. All the others leave it out.", "Without a U, r²SCAN can turn an insulating oxide or halide with moments into a metal.", "The magnetic orders were compared without spin–orbit coupling, which is strong on Ir, and can change which is lowest.", "r²SCAN can give a metal moments that are too large, or that the real one lacks, and can choose the wrong order."], "caution": "Some of these results are doubtful; see the notes after them.", "values": {"magnetic_order": "antiferromagnetic", "kind_of_order_is_decided_in_this_method": true, "net_moment_μB_per_formula_unit": 0.0, "site_moments_μB": {"Ir": [0.83, -0.83], "O": [0.15, -0.15, 0.11, -0.11]}, "with_spin_orbit": {"sizes_of_spin_moments_μB": {"Ir": 0.71}}, "without_it_on_the_same_k_points": {"sizes_of_spin_moments_μB": {"Ir": 0.84}}, "list_of_orders": [{"order": "the ground state's order (spins opposed in 2/3 of the Ir–Ir pairs at 5.25 Å and 2/3 at 5.61 Å)", "energy_meV_per_magnetic_atom": -52}, {"order": "spins opposed in 2/3 of the Ir–Ir pairs at 5.25 Å and 1/3 at 5.61 Å", "energy_meV_per_magnetic_atom": -43}, {"order": "parallel spins", "energy_meV_per_magnetic_atom": 0}, {"order": "spins opposed in none of the Ir–Ir pairs at 5.25 Å and all at 5.61 Å", "energy_meV_per_magnetic_atom": 2.4}]}, "structure": {"cell": {"a": 5.246, "c": 9.572}, "sites": [["Ag", "2b", 0, 0, 0], ["Ir", "2c", "1/3", "2/3", 0.25], ["Sb", "2d", "2/3", "1/3", 0.25], ["O", "12i", 0.0092, 0.3754, 0.1381]], "relaxed_in": "r²SCAN", "starting_structure": "a calculated one from the Alexandria database"}, "ground_state": {"method": "r²SCAN", "program": "dft", "energy_above_hull_meV_per_atom": 74}, "notes_on_the_results": {"notes": ["By their coarse meshes of k-points, the list's energies can be several meV off.", "Spins are opposed in 2/3 of the Ir–Ir pairs at 5.25 Å and in 2/3 at 5.66 Å. The spins form alternating (110) layers, 2.6 Å apart.", "This is the lowest state found from 13 collinear starts. The list's distances and energies, per Ir, are from rougher runs with fewer k-points, on the structure relaxed from parallel spins. With the two compared states relaxed and with the full k-points, this state lies 56 meV per Ir below parallel spins. The list leaves out further states, from +2.6 up.", "By our own fit to the orders' energies, the Ir–Ir pairs at 5.25 Å favour opposed spins, yet this order has 1/3 of them parallel. So a non-collinear order, which this search leaves out, may be lower on the undistorted crystal, although this order's distortion can make up for that.", "In its magnetic order, a distortion strains the crystal by up to 0.3% and shifts atoms by up to 0.02 Å, which is averaged out in the structure that is given."]}}